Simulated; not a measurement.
{"formula": "VS", "space_group": "Cmcm", "property": "vacancy", "of": {"defect": "S vacancy", "charge": 0}, "method": {"name": "r²SCAN supercell, relaxed in a fixed cell", "program": "dft", "known_error": "In 25 pure metals the vacancy's energy was 0.3 eV from the measured one on average and up to 1.1 eV off, and five vacancies other than O's in compounds with a gap were 0.2 to 1.1 eV too low; no alloy or metallic compound was checked, and of magnetic compounds only two oxides, whose O vacancies were 0.3 and 0.9 eV too high."}, "notes": ["It is in an antiferromagnetic supercell of 64 atoms that repeats every 11.0 Å.", "In the compound the chemical potential of S is at most its element's, and wherever it is lower, the vacancy costs less by as much.", "Only the neutral defect was calculated, though in a crystal with a gap a charged one may cost less.", "The remaining notes are on the crystal's structure and ground state.", "The crystal's structure is within 0.1 Å of space group P6_3/mmc.", "r²SCAN can choose the wrong magnetic order, or give one to a crystal that really has none."], "caution": "The crystal's structure or ground state is in some doubt; see the notes after the results.", "structure": {"cell": {"a": 3.483, "b": 6.154, "c": 5.848}, "sites": [["V", "4a", 0, 0, 0], ["S", "4c", 0, 0.3296, 0.25]], "relaxed_in": "r²SCAN", "starting_structure": "a measured one from the Crystallography Open Database"}, "values": {"formation_energy_with_its_atom_put_in_its_element_eV": 4.43, "the_same_with_no_atom_moved_eV": 4.51, "element_as": "orthorhombic S₈ (space group Fddd)", "change_of_net_moment_muB": 0.0}, "ground_state": {"method": "r²SCAN", "program": "dft", "energy_above_hull_meV_per_atom": 0, "magnetic_order": "antiferromagnetic"}, "notes_on_the_results": {"notes": ["Relaxing moves the nearest atoms: 6 V by 0.06 Å inwards on average.", "The crystal's gap in r²SCAN is 1.20 eV, and the vacancy leaves no level deep in it, and no free electrons or holes. Its filled levels lie in the valence band or near it, so any electrons that it frees lie that low, which doesn't rule out a deep donor.", "A learned potential (PET-OMat) gave DFT its first guess. It also pushed the atoms around this vacancy to look for other minima, and the lowest that it reached in that way led DFT to the same energy as another starting structure.", "The remaining notes are on the crystal's structure and ground state.", "Its volume ends 11% larger than in the measured structure from which it began, which is beyond the usual error.", "The crystal's relaxation began in space group Pnma with 8 atoms in the primitive cell, and ended within 0.03 Å of the higher symmetry of space group Cmcm.", "In its magnetic order, a distortion shifts atoms by up to 0.09 Å, which is averaged out in the structure that is given.", "Without a U, the gap in r²SCAN of a compound with moments on an open d shell can be several times too narrow."]}, "run_times": {"this_property": ["The learned potential PET-OMat, relaxations of a supercell with a vacancy (63 atoms, 1 defect position): 2.0 min on 16 vCPUs (AMD EPYC).", "r²SCAN relaxation in a fixed cell, 3 runs (8 k-points, spin-polarised): from 62 s (64 atoms, 5 steps) to 3.5 min (63 atoms, 12 steps) on 16 vCPUs (AMD EPYC), summing to 5.8 min.", "r²SCAN single point, 2 runs (16 atoms, spin-polarised): 12 s (32 k-points) and 16 s (64 k-points) on 4 vCPUs (AMD EPYC).", "r²SCAN single point, 2 runs (63 atoms, spin-polarised): 52 s (8 k-points) and 84 s (16 k-points) on 16 vCPUs (AMD EPYC).", "Together these used 2.7 vCPU-hours.", "Its runs, timed or not, include those on the perfect crystal, but not any shared ones behind its element's energy."]}}